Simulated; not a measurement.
{"formula": "LaRhCu", "space_group": "P-6m2", "property": "Bader charges", "method": {"name": "r²SCAN, with Bader's analysis of the density", "program": "our DFT code", "known_error": "In our tests on over 100 crystals, our DFT code's and VASP's mean charges of an element differed by 0.01 e in the median, and by about 0.3 e at most, in perchlorates, where our DFT code's match a calculation with all the electrons."}, "notes": ["A Bader charge is not an oxidation state: in a salt it's usually smaller, and in an alloy it also counts how the atoms share the space.", "Our own script averages the atoms' charges, and gives any maximum of the density on a bond between two like atoms of a non-metal or metalloid to those atoms.", "Electrons between the atoms, as in an electride, count as an atom's unless the density has a maximum there."], "values": {"mean_charges_e": {"La": 1.54, "Rh": -1.12, "Cu": -0.42}, "mean_basin_volumes_Å3": {"La": 21.6, "Rh": 23.9, "Cu": 17.3}}, "structure": {"cell": {"a": 4.276, "c": 3.97}, "sites": [["La", "1a", 0, 0, 0], ["Rh", "1d", "1/3", "2/3", 0.5], ["Cu", "1f", "2/3", "1/3", 0.5]], "relaxed_in": "r²SCAN", "starting_structure": "a calculated one from the Alexandria database"}, "ground_state": {"method": "r²SCAN", "program": "our DFT code", "energy_above_hull_meV_per_atom": 116, "magnetic_order": "none"}, "notes_on_the_results": {"notes": ["The remaining notes are on the crystal's structure and ground state.", "Another structure of this formula, one from Alexandria in space group Imma, lies 55 meV per atom below the crystal."]}, "run_times": {"this_property": ["Our DFT code, r²SCAN single point with Bader charges (3 atoms, 4,352 k-points): 37 s on 4 vCPUs (Intel Xeon)."]}}